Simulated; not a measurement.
{"formula": "Fe2CoIr5", "space_group": "I4/mmm", "property": "magnetocrystalline anisotropy and orbital moments", "method": {"name": "r²SCAN with spin–orbit coupling, in the projected form, by second variation, summed by tetrahedra, without the spins' canting", "program": "dft", "known_error": "On 20 ferromagnetic metals in our tests, given their measured structures and orders, it had the measured easy direction for 16 and the anisotropy constant within a factor of two for 10, but another order can reverse its sign. r²SCAN has no unique form for spins that can tilt. On 60 random magnets with small cells, in the DFT code but with smearing, older PAW data and coarser k-meshes, the spin–orbit part in its multicollinear form, which we trust less, differed from the projected form's by a median of 21%, and had the other sign for 6."}, "notes": ["With so heavy an element, second variation can be a third off a self-consistent result.", "The anisotropy is for 0 K, and includes the dipolar energy. We haven't tested the orbital moments against measurements.", "An element's sites are numbered as they come in the structure.", "The remaining notes are on the crystal's structure and ground state.", "r²SCAN puts the magnetic metals Cr, Fe and Co too low in energy beside many of their compounds, so one that has been made can seem unstable, most of all where that element is among its competing phases.", "r²SCAN can give a metal moments that are too large, or that the real one lacks, and can choose the wrong order."], "structure": {"cell": {"a": 5.385, "c": 7.411}, "sites": [["Fe", "4c", 0, 0.5, 0], ["Co", "2a", 0, 0, 0], ["Ir", "2b", 0, 0, 0.5], ["Ir", "8f", 0.25, 0.25, 0.25]], "relaxed_in": "r²SCAN", "starting_structure": "a calculated one from the Alexandria database"}, "values": {"anisotropy_constant_MJ_per_m3": -4.48, "anisotropy_energy_meV_per_magnetic_atom": -1.0, "easy_plane_at_right_angles_to": "c", "direction_is_clear_of_the_k_point_error": true, "orbital_moments_μB": {"spins along c": {"Fe": 0.104, "Co": 0.07, "Ir1": 0.052}, "spins along a": {"Fe": 0.089, "Co": 0.061, "Ir1": 0.08}}}, "ground_state": {"method": "r²SCAN", "program": "dft", "energy_above_hull_meV_per_atom": 51, "magnetic_order": "antiferromagnetic"}, "notes_on_the_results": {"notes": ["In the calculated order, spins are parallel out to 2.69 Å, and opposed in all of the Fe–Fe pairs at 3.71 Å and in none at 3.81 Å. The real crystal's pattern can be another.", "Spin–orbit coupling is added to the collinear state by second variation. In r²SCAN the spin moments within atomic spheres are Fe ±3.15, Co ±2.03, Ir1 ±0.15 μB. The magnetic atoms are taken to be those of Fe and Co.", "The spins lie in the plane at right angles to c. Along c they cost 1.00 meV per magnetic atom more, so K = −4.48 MJ/m³, to within about 0.25 from the k-points and how they are summed.", "In meV per magnetic atom, the energy along a less that along c is made of −0.95 from spin–orbit coupling in second variation with smearing, +0.03 from removing the smearing and −0.08 from the dipolar fields between the atoms (without a sample's shape). Half the change in each element's spin–orbit energy is Fe +0.09, Co −0.18, Ir −0.59. That splits what two elements cause together equally between them, and would add up to the first part if second order were exact.", "Orbital moments are means over a site's atoms, projected on orthogonalised (Löwdin) atomic orbitals, in second variation, and positive where parallel to the atom's spin.", "The dipolar part is summed over the spin density of the run without spin–orbit coupling. It leaves out each atom's field on itself, taking an atom to be all the points that lie nearest to it.", "In its projected form, r²SCAN sees the spin density only along the direction that is being tested, so a tilt of the spins away from that direction has no exchange field. Symmetry lets the spins cant when they lie along some of these directions. The projected form leaves out the energy of that canting, which can exceed the whole anisotropy, and reverse its sign.", "The finest k-mesh has 6,615 points. The directions' energies are summed on it by tetrahedra, which have no smearing but converge more slowly with the k-mesh. The density, the spin and orbital moments and the elements' shares have a Gaussian smearing of 0.1 eV. The PAW data and the cutoff, of 627 eV, are the defaults of the DFT code."]}, "run_times": {"this_property": ["r²SCAN single point (16 atoms, 245 k-points, spin-polarised): 34 s on 8 vCPUs (Intel Xeon).", "NumPy and SciPy, dipolar sum over the spin density: 10 s on 8 vCPUs (Intel Xeon).", "r²SCAN single point with force-theorem magnetic anisotropy, continued from the converged state, 2 runs (16 atoms, 245 k-points, spin-polarised): 6.7 min (1,960-point k-mesh for the non-self-consistent bands) and 11 min (6,615-point k-mesh for the non-self-consistent bands) on 8 vCPUs (Intel Xeon).", "Together these used 2.5 vCPU-hours."]}}